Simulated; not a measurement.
{"formula": "In3Bi", "space_group": "P4/mmm", "property": "electric field gradients and quadrupole couplings", "method": {"name": "r²SCAN+rVV10", "program": "dft", "known_error": "In our tests on 74 crystals, 83 quadrupole couplings of various elements lay typically 10% from the measured ones, and within 25% four times in five, though small ones can be far off."}, "notes": ["Spin–orbit coupling is left out, which can move the gradients at and beside In and Bi. In our tests it moved some heavy elements' by next to nothing, and Bi's in Bi₂Se₃ by over half."], "caution": "Some of these results are doubtful; see the notes after them.", "structure": {"cell": {"a": 4.812, "c": 4.78}, "sites": [["In", "1a", 0, 0, 0], ["In", "2e", 0, 0.5, 0.5], ["Bi", "1c", 0.5, 0.5, 0]], "relaxed_in": "r²SCAN+rVV10", "starting_structure": "a calculated one from the Alexandria database"}, "values": {"sites": null}, "ground_state": {"method": "r²SCAN+rVV10", "program": "dft", "energy_above_hull_meV_per_atom": 60, "magnetic_order": "none"}, "notes_on_the_results": {"notes": ["The gradients are for atoms at rest. Vzz is the tensor's principal value of largest size, in 10²¹ V/m², and η its asymmetry. C_Q is the size of eQVzz/h, for ²⁰⁹Bi, which has spin 9/2 and Q = −422 mb (arXiv:2503.19488). A site's number counts its element's sites in the structure's order. None is given as a value, since a gradient at Bi didn't settle.", "The gradient at Bi didn't settle, since its Vzz of about +0.08 changes by 0.17 on a coarser mesh of k-points.", "Vzz at other sites: In1 +0.45, In2 +0.94. Vzz at In1 is unsure, since it changes much with the k-points.", "At another element's site that isn't called unsure, a coarser mesh of k-points may change the gradient by up to a quarter, or by 0.04 × 10²¹ V/m² where it is small.", "The remaining notes are on the crystal's structure and ground state.", "The crystal's structure is within 0.1 Å of space group Pm-3m.", "Another structure of this formula, one built by analogy with a form of Tl₃Bi, in space group P6_3/mmc, lies 9 meV per atom below the crystal."]}, "run_times": {"this_property": ["r²SCAN+rVV10 single point with electric field gradients, 2 runs (4 atoms, 800 eV cutoff): 21 s (3,456 k-points) and 39 s (9,248 k-points) on 16 vCPUs."]}}